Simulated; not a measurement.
{"material": "Pb on 4H-SiC(000-1)", "family": "contacts to silicon carbide", "design": {"semiconductor": "4H-SiC", "face": "(000-1)", "contact": "Pb"}, "name": "Pb on 4H-SiC(000-1)", "semiconductor": "4H-SiC", "semiconductor_face": "(000-1)", "contact": "Pb", "contact_structure": "fcc", "contact_space_group": "Fm-3m", "spin": "none, so any magnetic order is left out", "terminating_element": null, "segregated_element": null, "method": "Periodic cells of alternating semiconductor and contact, each with two interfaces and its own orientation of the contact, which takes the strain. The learned potential PET-MAD chose each cell's endings and arrangement. Our DFT code then relaxed all but the semiconductor's middle in r²SCAN (PAW, 480 eV). A barrier joins r²SCAN's Fermi level to the bulk's HSE06 band edges through the electrostatic potential in that middle, with spin–orbit coupling in the valence edge. It is the named face's, and the interface energy is the mean of that face's and the opposite one's. The interface energy is against the bulk semiconductor and the strained contact, whose strain energy is the learned potential's, at the chemical potentials given, which are in the middle of any range that is left free, and against the pure element for any added atoms. That with no reservoir has each cell at the potentials that favour it least, of those that the two crystals allow. A relaxation has settled once its forces are under 0.12 eV/Å and the next step promises under 0.03 eV, or once they are under 0.35 eV/Å and two steps have gained under 0.03 eV.", "check_against_measurements": {"summary": "This method failed its comparison with measurements on such contacts. Against 8 published barriers of cleanly laid or reacted contacts on bare 6H-SiC, it was 0.39 eV off (root mean square), and 0.18 eV too high on average. Seven more, on oxygen-covered 3C-SiC, were 0.71 eV too low. Over all 15, the difference between two contacts was 0.51 eV off, which is worse than the 0.41 eV of predicting none, and had the right sign in only 12 of 23 pairs that differ by 0.2 eV or more. Most compounds, and interface energies, are unchecked. The calculated gaps are 0.11 to 0.14 eV under the measured ones in Hara's thesis (Kyoto University). So these values are this method's, and aren't known to be a real contact's.", "properties": {}}, "notes": ["with one cell, the barrier is that of the arrangement found, and another search could give a different one", "on this polar face the barrier is rough, as the potential's slope in the semiconductor's middle is followed in a straight line to the face", "every interface is clean and at 0 K; the search lets the outer 3 to 4 Å of each crystal mix, which for a reactive metal can take up most or all of the contact, as that may be only 11 Å thick", "the search is short and can miss the lowest arrangement, and the barriers have no image lowering or band bending", "the k-mesh is shifted to leave out the zone's centre, so states at a band's very edge aren't sampled; a negative barrier means that the Fermi level lies in the band, and its size is rough", "VASP supplied the band edges' small steps from the k-mesh to the true extrema, and the spin–orbit shift", "the search could add or remove outer atoms, so the element that meets the contact needn't be the one that usually ends this face"], "caution": "Some of these results are doubtful; see the notes after them.", "electron_barrier_eV": 2.77, "hole_barrier_eV": 0.37, "hse06_band_gap_eV": 3.14, "interface_energy_J_per_m2": 2.08, "interface_energy_with_no_reservoir_J_per_m2": 2.08, "values_are": "means over the cells", "cells_without_a_result": 0, "barrier_standard_error_eV": 0.27, "barrier_standard_error_is": "from the 0.27 eV by which such a contact's cells usually scatter", "chemical_potentials_against_the_elements_eV": {"Si": -0.36, "C": -0.36, "Pb": 0.0}, "cells": [{"contact_face": "(111)", "contact_strains_percent": [0.5, 0.5], "area_angstrom2": 32.8, "formula": "C32Pb15Si32", "electron_barrier_eV": 2.77, "hole_barrier_eV": 0.37, "interface_energy_J_per_m2": 2.08, "rough_electron_barrier_at_the_opposite_face_eV": 1.14, "k_mesh": [6, 6, 1], "largest_force_eV_per_angstrom": 0.069, "relaxation_settled": true, "thickest_mixed_layer_angstrom": 0.0, "contact_atoms": 15, "contact_atoms_over_3.6_angstrom_from_the_semiconductors": 9, "structure_from_the_learned_potential": {"lattice_angstrom": [[6.152, 0.0, 0.0], [3.076, 5.327, 0.0], [0.235, -1.272, 35.231]], "species": ["Pb", "Pb", "Pb", "Pb", "Pb", "Pb", "Si", "Si", "Si", "Si", "C", "C", "C", "C", "Si", "Si", "Si", "Si", "C", "C", "C", "C", "Si", "Si", "Si", "Si", "C", "C", "C", "C", "Si", "Si", "Si", "Si", "C", "C", "C", "C", "Si", "Si", "Si", "Si", "C", "C", "C", "C", "Si", "Si", "Si", "Si", "C", "C", "C", "C", "Si", "Si", "Si", "Si", "C", "C", "C", "C", "Si", "Si", "Si", "Si", "C", "C", "C", "C", "Pb", "Pb", "Pb", "Pb", "Pb", "Pb", "Pb", "Pb", "Pb"], "cartesian_positions_angstrom": [[6.736, 3.941, -16.21], [0.588, 0.399, -16.215], [3.619, 2.154, -16.094], [5.185, 2.986, -13.176], [8.567, 4.944, -13.135], [2.276, 1.314, -12.955], [4.631, 2.677, -10.411], [9.207, 5.319, -10.393], [1.558, 2.643, -10.404], [3.065, 0.032, -10.402], [6.174, 3.568, -9.796], [3.085, 3.542, -9.766], [4.607, 0.905, -9.766], [1.514, 0.877, -9.739], [6.16, 3.558, -7.884], [4.611, 0.895, -7.872], [3.078, 3.549, -7.872], [1.532, 0.887, -7.857], [7.694, 4.444, -7.261], [4.617, 4.436, -7.258], [6.148, 1.784, -7.257], [3.072, 1.776, -7.253], [3.075, 1.777, -5.352], [4.615, 4.439, -5.354], [6.15, 1.78, -5.353], [7.691, 4.442, -5.355], [4.614, 0.89, -4.726], [6.153, 3.554, -4.725], [1.537, 0.888, -4.727], [3.076, 3.553, -4.726], [4.614, 0.888, -2.832], [6.152, 3.552, -2.832], [1.538, 0.888, -2.832], [3.076, 3.552, -2.832], [0.0, 0.0, -2.209], [7.69, 2.664, -2.209], [6.152, 5.327, -2.209], [4.614, 2.664, -2.209], [0.0, 0.0, -0.315], [7.69, 2.664, -0.315], [6.152, 5.327, -0.315], [4.614, 2.664, -0.315], [4.614, 0.888, 0.315], [6.152, 3.552, 0.315], [1.538, 0.888, 0.315], [3.076, 3.552, 0.315], [4.614, 0.888, 2.203], [6.152, 3.552, 2.203], [1.538, 0.888, 2.203], [3.076, 3.552, 2.203], [3.076, 1.776, 2.826], [4.614, 4.44, 2.826], [6.152, 1.776, 2.826], [7.69, 4.44, 2.826], [3.07, 1.778, 4.739], [4.617, 4.436, 4.73], [6.147, 1.764, 4.733], [7.695, 4.448, 4.733], [4.601, 0.894, 5.374], [6.164, 3.543, 5.319], [1.534, 0.88, 5.351], [3.078, 3.558, 5.351], [3.09, 3.561, 7.283], [6.183, 3.528, 7.217], [1.533, 0.866, 7.281], [4.588, 0.898, 7.331], [3.054, -0.047, 7.844], [4.64, 2.7, 7.847], [1.567, 2.643, 7.818], [6.13, 0.008, 7.851], [5.3, 4.048, 9.926], [1.988, 2.404, 10.168], [8.672, 5.644, 10.204], [3.725, 1.319, 13.306], [6.775, 3.104, 13.387], [3.755, 4.857, 13.42], [5.81, 4.768, 16.166], [5.764, 1.202, 16.174], [2.714, 2.966, 16.149]]}, "structure_relaxed_in_r2scan": {"lattice_angstrom": [[6.152, 0.0, 0.0], [3.076, 5.327, 0.0], [0.174, -1.171, 35.107]], "species": ["Pb", "Pb", "Pb", "Pb", "Pb", "Pb", "Si", "Si", "Si", "Si", "C", "C", "C", "C", "Si", "Si", "Si", "Si", "C", "C", "C", "C", "Si", "Si", "Si", "Si", "C", "C", "C", "C", "Si", "Si", "Si", "Si", "C", "C", "C", "C", "Si", "Si", "Si", "Si", "C", "C", "C", "C", "Si", "Si", "Si", "Si", "C", "C", "C", "C", "Si", "Si", "Si", "Si", "C", "C", "C", "C", "Si", "Si", "Si", "Si", "C", "C", "C", "C", "Pb", "Pb", "Pb", "Pb", "Pb", "Pb", "Pb", "Pb", "Pb"], "cartesian_positions_angstrom": [[6.701, 3.956, -16.129], [0.526, 0.382, -16.117], [3.59, 2.139, -15.958], [5.128, 3.01, -13.142], [8.609, 5.013, -13.098], [2.288, 1.328, -12.914], [4.633, 2.675, -10.405], [9.208, 5.317, -10.39], [1.561, 2.642, -10.416], [3.069, 0.03, -10.417], [6.179, 3.567, -9.812], [3.086, 3.541, -9.78], [4.609, 0.904, -9.78], [1.517, 0.875, -9.756], [6.165, 3.56, -7.888], [4.611, 0.897, -7.876], [3.081, 3.545, -7.876], [1.529, 0.883, -7.866], [7.698, 4.445, -7.265], [4.62, 4.433, -7.262], [6.149, 1.785, -7.262], [3.07, 1.773, -7.256], [3.074, 1.775, -5.353], [4.617, 4.437, -5.355], [6.151, 1.78, -5.355], [7.692, 4.442, -5.356], [4.614, 0.889, -4.731], [6.154, 3.553, -4.73], [1.536, 0.887, -4.732], [3.077, 3.552, -4.731], [4.614, 0.888, -2.832], [6.152, 3.552, -2.832], [1.538, 0.888, -2.832], [3.076, 3.552, -2.832], [0.0, 0.0, -2.209], [7.69, 2.664, -2.209], [6.152, 5.327, -2.209], [4.614, 2.664, -2.209], [0.0, 0.0, -0.315], [7.69, 2.664, -0.315], [6.152, 5.327, -0.315], [4.614, 2.664, -0.315], [4.614, 0.888, 0.315], [6.152, 3.552, 0.315], [1.538, 0.888, 0.315], [3.076, 3.552, 0.315], [4.614, 0.888, 2.203], [6.152, 3.552, 2.203], [1.538, 0.888, 2.203], [3.076, 3.552, 2.203], [3.076, 1.776, 2.826], [4.614, 4.44, 2.826], [6.152, 1.776, 2.826], [7.69, 4.44, 2.826], [3.07, 1.779, 4.736], [4.617, 4.437, 4.725], [6.147, 1.766, 4.73], [7.695, 4.448, 4.73], [4.599, 0.896, 5.377], [6.165, 3.543, 5.322], [1.533, 0.88, 5.354], [3.08, 3.561, 5.353], [3.094, 3.564, 7.269], [6.18, 3.536, 7.203], [1.538, 0.868, 7.27], [4.586, 0.906, 7.314], [3.056, -0.042, 7.852], [4.64, 2.705, 7.85], [1.569, 2.647, 7.812], [6.129, 0.016, 7.843], [5.339, 4.019, 9.898], [1.972, 2.401, 10.132], [8.745, 5.596, 10.165], [3.714, 1.32, 13.316], [6.719, 3.1, 13.352], [3.726, 4.848, 13.372], [5.814, 4.739, 16.125], [5.794, 1.171, 16.11], [2.708, 2.928, 16.087]]}}], "notes_on_the_results": {"notes": ["at hole barriers under 0.48 eV the Fermi level is inside r²SCAN's own valence band, whose holes may hold the barrier up"]}, "run_times": ["structure search with the learned potential PET-MAD (79 atoms): 302 s on 16 vCPUs (Intel Xeon).", "r²SCAN relaxation in our DFT code (79 atoms): 196 s on 16 vCPUs (AMD EPYC).", "r²SCAN single point in our DFT code (79 atoms): 114 s on 16 vCPUs (AMD EPYC)."]}